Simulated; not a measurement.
{"material": "HfRu on AlN(0001)", "family": "contacts to nitride semiconductors", "design": {"semiconductor": "AlN", "face": "(0001)", "contact": "HfRu"}, "name": "HfRu on AlN(0001)", "semiconductor": "AlN", "semiconductor_face": "(0001)", "contact": "HfRu", "contact_structure": "relaxed from COD 1538250", "contact_space_group": "Pm-3m", "spin": "none, so any magnetic order is left out", "terminating_element": null, "segregated_element": null, "method": "Periodic cells of alternating semiconductor and contact, each with two interfaces and its own orientation of the contact, which takes the strain. The learned potential PET-MAD chose each cell's endings and arrangement. Our DFT code then relaxed all but the semiconductor's middle in r²SCAN (PAW, 480 eV). A barrier joins r²SCAN's Fermi level to the bulk's HSE06 band edges through the electrostatic potential in that middle, with spin–orbit coupling in the valence edge. It is the named face's, and the interface energy is the mean of that face's and the opposite one's. The interface energy is against the bulk semiconductor and the strained contact, whose strain energy is the learned potential's, at the chemical potentials given, which are in the middle of any range that is left free, and against the pure element for any added atoms. That with no reservoir has each cell at the potentials that favour it least, of those that the two crystals allow. A relaxation has settled once its forces are under 0.12 eV/Å and the next step promises under 0.03 eV, or once they are under 0.35 eV/Å and two steps have gained under 0.03 eV.", "check_against_measurements": {"summary": "This method failed its comparison with measurements on such contacts. Against published electron barriers of 13 contacts on GaN and AlN, it was 1.16 eV off (root mean square), though studies of n-type and p-type layers differ by more than that among themselves. Within one study, the difference between two contacts was 1.00 eV off, which is worse than the 0.42 eV of predicting none. AlGaN₂, BN, most compounds and interface energies are unchecked. That comparison came before the search was made to favour stoichiometric faces, and a rerun of most of its cases was still worse than predicting none. The calculated gaps of GaN and AlN are 3.15 and 5.61 eV, against a measured 3.43 (Liu et al., MRS Proceedings) and 6.02 (Physical Review B 82, 075208, 2010). So these values are this method's, and aren't known to be a real contact's.", "properties": {}}, "notes": ["on this polar face the barrier is rough, as the potential's slope in the semiconductor's middle is followed in a straight line to the face", "every interface is clean and at 0 K; the search lets the outer 3 to 4 Å of each crystal mix, which for a reactive metal can take up most or all of the contact, as that may be only 11 Å thick", "the search is short and can miss the lowest arrangement, and the barriers have no image lowering or band bending", "the k-mesh is shifted to leave out the zone's centre, so states at a band's very edge aren't sampled; a negative barrier means that the Fermi level lies in the band, and its size is rough", "VASP supplied the band edges' small steps from the k-mesh to the true extrema, and the spin–orbit shift", "in choosing the cells, any more or less N than a stoichiometric face has was priced at whichever end of the semiconductor's range of chemical potentials favours it least", "the search could add or remove outer atoms, so the element that meets the contact needn't be the one that usually ends this face"], "caution": "Some of these results are doubtful; see the notes after them.", "electron_barrier_eV": 2.52, "hole_barrier_eV": 3.09, "hse06_band_gap_eV": 5.61, "interface_energy_J_per_m2": 2.47, "interface_energy_with_no_reservoir_J_per_m2": 2.95, "values_are": "means over the cells", "cells_without_a_result": 0, "barrier_standard_error_eV": 0.2, "barrier_standard_error_is": "from these cells' scatter", "chemical_potentials_against_the_elements_eV": {"Al": -1.63, "N": -1.63, "Hf": -0.86, "Ru": -0.86}, "cells": [{"contact_face": "(111)", "contact_strains_percent": [2.0, 2.0], "area_angstrom2": 75.2, "formula": "Al80Hf29N81Ru24", "electron_barrier_eV": 2.23, "hole_barrier_eV": 3.37, "interface_energy_J_per_m2": 2.55, "rough_electron_barrier_at_the_opposite_face_eV": 2.54, "k_mesh": [4, 4, 1], "largest_force_eV_per_angstrom": 0.115, "relaxation_settled": true, "thickest_mixed_layer_angstrom": 2.1, "contact_atoms": 53, "contact_atoms_over_3.6_angstrom_from_the_semiconductors": 33, "structure_from_the_learned_potential": {"lattice_angstrom": [[9.318, 0.0, 0.0], [-4.659, 8.069, 0.0], [-4.869, 0.585, 35.475]], "species": ["Ru", "Ru", "Ru", "Ru", "Hf", "Hf", "Hf", "Hf", "Ru", "Ru", "Ru", "Ru", "Hf", "Hf", "Hf", "Hf", "Hf", "N", "N", "N", "N", "N", "N", "N", "N", "N", "Al", "Al", "Al", "Al", "Al", "Al", "Al", "Al", "Al", "N", "N", "N", "N", "N", "N", "N", "N", "N", "Al", "Al", "Al", "Al", "Al", "Al", "Al", "Al", "Al", "N", "N", "N", "N", "N", "N", "N", "N", "N", "Al", "Al", "Al", "Al", "Al", "Al", "Al", "Al", "Al", "N", "N", "N", "N", "N", "N", "N", "N", "N", "Al", "Al", "Al", "Al", "Al", "Al", "Al", "Al", "Al", "N", "N", "N", "N", "N", "N", "N", "N", "N", "Al", "Al", "Al", "Al", "Al", "Al", "Al", "Al", "Al", "N", "N", "N", "N", "N", "N", "N", "N", "N", "Al", "Al", "Al", "Al", "Al", "Al", "Al", "Al", "Al", "N", "N", "N", "N", "N", "N", "N", "N", "N", "Al", "Al", "Al", "Al", "Al", "Al", "Al", "Al", "Al", "N", "N", "N", "N", "N", "N", "N", "N", "N", "Al", "Al", "Al", "Al", "Al", "Al", "Al", "Al", "Al", "N", "N", "N", "N", "N", "N", "N", "N", "N", "Al", "Al", "Al", "Al", "Al", "Al", "Hf", "Al", "Hf", "Hf", "Hf", "Al", "Ru", "Ru", "Ru", "Ru", "Hf", "Hf", "Hf", "Hf", "Ru", "Ru", "Ru", "Ru", "Hf", "Hf", "Hf", "Hf", "Ru", "Ru", "Ru", "Ru", "Hf", "Hf", "Hf", "Hf", "Ru", "Ru", "Ru", "Ru", "Hf", "Hf", "Hf", "Hf"], "cartesian_positions_angstrom": [[7.175, 2.245, -15.287], [0.152, 6.221, -15.267], [2.447, 2.245, -15.275], [4.825, 6.26, -15.161], [4.828, 0.884, -14.392], [2.554, 4.949, -14.323], [0.17, 0.797, -14.274], [-2.261, 4.97, -14.213], [0.133, 3.573, -13.624], [2.445, 7.624, -13.488], [4.797, 3.432, -13.469], [-1.997, 7.714, -13.442], [7.366, 2.313, -12.492], [0.228, 5.958, -12.469], [2.172, 2.464, -12.451], [4.51, 6.318, -11.95], [4.658, 0.884, -11.522], [6.117, 5.428, -10.385], [4.645, 7.955, -10.377], [3.19, 5.439, -10.372], [7.734, 2.653, -10.367], [0.022, 5.428, -10.355], [1.61, 2.664, -10.341], [4.65, 2.574, -10.195], [3.196, 0.054, -10.181], [6.102, 0.054, -10.181], [-1.589, 4.507, -9.847], [0.01, 1.748, -9.812], [1.589, 4.495, -9.784], [-3.063, 7.185, -9.701], [4.668, 4.426, -9.696], [3.04, 7.211, -9.66], [6.272, 1.835, -9.508], [-0.013, 7.098, -9.492], [3.049, 1.819, -9.484], [-1.555, 4.484, -7.891], [0.003, 1.785, -7.876], [1.56, 4.484, -7.862], [-3.095, 7.18, -7.803], [4.656, 4.465, -7.802], [3.088, 7.181, -7.786], [6.226, 1.802, -7.685], [-0.002, 7.154, -7.672], [3.093, 1.799, -7.665], [-3.1, 5.375, -7.214], [0.002, 0.003, -7.201], [3.105, 5.375, -7.196], [-1.519, 2.71, -7.186], [-0.004, 5.338, -7.178], [1.52, 2.706, -7.172], [4.66, 2.706, -7.115], [-1.57, 8.057, -7.113], [1.56, 8.065, -7.112], [0.0, 0.003, -5.302], [-1.539, 2.697, -5.296], [-3.102, 5.376, -5.309], [3.099, -0.005, -5.249], [1.538, 2.696, -5.287], [-0.001, 5.361, -5.29], [6.216, -0.002, -5.249], [4.66, 2.695, -5.25], [3.103, 5.376, -5.3], [3.112, 7.169, -4.674], [6.22, 1.798, -4.67], [4.66, 4.49, -4.674], [-3.114, 7.166, -4.674], [-0.001, 1.792, -4.671], [-1.555, 4.482, -4.673], [-0.001, 7.162, -4.67], [3.098, 1.796, -4.67], [1.553, 4.482, -4.671], [3.106, 7.173, -2.781], [6.212, 1.793, -2.781], [4.659, 4.483, -2.781], [-3.106, 7.173, -2.781], [0.0, 1.793, -2.781], [-1.553, 4.483, -2.781], [0.0, 7.173, -2.781], [3.106, 1.793, -2.781], [1.553, 4.483, -2.781], [0.0, 0.0, -2.193], [-1.553, 2.69, -2.193], [-3.106, 5.38, -2.193], [3.106, 0.0, -2.193], [1.553, 2.69, -2.193], [0.0, 5.38, -2.193], [6.212, 0.0, -2.193], [4.659, 2.69, -2.193], [3.106, 5.38, -2.193], [0.0, 0.0, -0.294], [-1.553, 2.69, -0.294], [-3.106, 5.38, -0.294], [3.106, 0.0, -0.294], [1.553, 2.69, -0.294], [0.0, 5.38, -0.294], [6.212, 0.0, -0.294], [4.659, 2.69, -0.294], [3.106, 5.38, -0.294], [3.106, 7.173, 0.294], [6.212, 1.793, 0.294], [4.659, 4.483, 0.294], [-3.106, 7.173, 0.294], [0.0, 1.793, 0.294], [-1.553, 4.483, 0.294], [0.0, 7.173, 0.294], [3.106, 1.793, 0.294], [1.553, 4.483, 0.294], [3.106, 7.173, 2.193], [6.212, 1.793, 2.193], [4.659, 4.483, 2.193], [-3.106, 7.173, 2.193], [0.0, 1.793, 2.193], [-1.553, 4.483, 2.193], [0.0, 7.173, 2.193], [3.106, 1.793, 2.193], [1.553, 4.483, 2.193], [0.0, 0.0, 2.781], [-1.553, 2.69, 2.781], [-3.106, 5.38, 2.781], [3.106, 0.0, 2.781], [1.553, 2.69, 2.781], [0.0, 5.38, 2.781], [6.212, 0.0, 2.781], [4.659, 2.69, 2.781], [3.106, 5.38, 2.781], [0.0, 0.017, 4.7], [-1.55, 2.689, 4.7], [-3.093, 5.386, 4.69], [3.107, 0.001, 4.689], [1.549, 2.689, 4.698], [0.002, 5.371, 4.69], [6.21, 0.002, 4.683], [4.66, 2.674, 4.703], [3.092, 5.38, 4.682], [3.103, 7.178, 5.244], [6.227, 1.783, 5.272], [4.657, 4.488, 5.206], [-3.106, 7.186, 5.256], [0.0, 1.811, 5.296], [-1.543, 4.477, 5.272], [0.002, 7.166, 5.246], [3.09, 1.788, 5.267], [1.546, 4.475, 5.278], [4.66, 4.493, 7.079], [3.105, 7.179, 7.142], [0.004, 7.157, 7.142], [-3.11, 7.198, 7.178], [3.084, 1.781, 7.202], [-1.545, 4.476, 7.204], [1.547, 4.469, 7.213], [6.235, 1.772, 7.217], [-0.001, 1.836, 7.258], [4.658, 2.718, 7.628], [6.192, 5.382, 7.653], [3.128, 5.381, 7.672], [9.292, 0.02, 7.728], [-1.521, 8.04, 7.731], [1.543, 8.017, 7.745], [0.002, 5.399, 7.784], [7.752, 2.709, 7.825], [1.567, 2.699, 7.837], [4.667, 2.754, 9.488], [6.158, 5.342, 9.53], [3.166, 5.378, 9.546], [9.203, 0.075, 9.625], [-1.432, 8.013, 9.652], [1.533, 7.97, 9.667], [0.004, 5.397, 9.694], [7.659, 2.727, 9.91], [1.636, 2.701, 9.925], [6.026, 1.68, 10.109], [3.343, 1.7, 10.188], [1.609, 4.66, 10.265], [4.647, 4.471, 10.256], [3.074, 7.1, 10.282], [-1.586, 4.653, 10.286], [-3.12, 7.178, 10.412], [-0.056, 1.766, 10.464], [0.1, 7.152, 11.055], [2.06, 2.786, 12.257], [7.137, 2.812, 12.28], [4.525, 6.767, 12.528], [4.62, 1.563, 12.722], [2.286, 5.492, 12.793], [-2.445, 5.482, 12.811], [-0.042, 1.38, 13.022], [2.317, 0.028, 13.66], [6.889, 0.058, 13.68], [4.595, 4.137, 13.712], [-0.047, 4.359, 13.723], [-0.058, 6.887, 14.604], [2.283, 2.797, 14.776], [6.933, 2.792, 14.786], [4.604, 6.834, 14.861], [-2.39, 5.513, 15.611], [-0.047, 1.463, 15.652], [2.275, 5.519, 15.605], [4.602, 1.425, 15.577], [-0.052, 4.191, 16.514], [2.294, 0.107, 16.521], [4.603, 4.141, 16.538], [6.915, 0.109, 16.522], [4.598, 6.846, 17.518], [6.926, 2.802, 17.496], [-0.049, 6.848, 17.479], [2.282, 2.811, 17.485], [-2.365, 5.507, 18.4], [-0.054, 1.472, 18.38], [2.252, 5.513, 18.417], [4.607, 1.441, 18.402], [6.93, 0.114, 19.4], [4.589, 4.151, 19.293], [2.296, 0.118, 19.359], [-0.044, 4.166, 19.381]]}, "structure_relaxed_in_r2scan": {"lattice_angstrom": [[9.318, 0.0, 0.0], [-4.659, 8.069, 0.0], [-4.807, 0.556, 35.43]], "species": ["Ru", "Ru", "Ru", "Ru", "Hf", "Hf", "Hf", "Hf", "Ru", "Ru", "Ru", "Ru", "Hf", "Hf", "Hf", "Hf", "Hf", "N", "N", "N", "N", "N", "N", "N", "N", "N", "Al", "Al", "Al", "Al", "Al", "Al", "Al", "Al", "Al", "N", "N", "N", "N", "N", "N", "N", "N", "N", "Al", "Al", "Al", "Al", "Al", "Al", "Al", "Al", "Al", "N", "N", "N", "N", "N", "N", "N", "N", "N", "Al", "Al", "Al", "Al", "Al", "Al", "Al", "Al", "Al", "N", "N", "N", "N", "N", "N", "N", "N", "N", "Al", "Al", "Al", "Al", "Al", "Al", "Al", "Al", "Al", "N", "N", "N", "N", "N", "N", "N", "N", "N", "Al", "Al", "Al", "Al", "Al", "Al", "Al", "Al", "Al", "N", "N", "N", "N", "N", "N", "N", "N", "N", "Al", "Al", "Al", "Al", "Al", "Al", "Al", "Al", "Al", "N", "N", "N", "N", "N", "N", "N", "N", "N", "Al", "Al", "Al", "Al", "Al", "Al", "Al", "Al", "Al", "N", "N", "N", "N", "N", "N", "N", "N", "N", "Al", "Al", "Al", "Al", "Al", "Al", "Al", "Al", "Al", "N", "N", "N", "N", "N", "N", "N", "N", "N", "Al", "Al", "Al", "Al", "Al", "Al", "Hf", "Al", "Hf", "Hf", "Hf", "Al", "Ru", "Ru", "Ru", "Ru", "Hf", "Hf", "Hf", "Hf", "Ru", "Ru", "Ru", "Ru", "Hf", "Hf", "Hf", "Hf", "Ru", "Ru", "Ru", "Ru", "Hf", "Hf", "Hf", "Hf", "Ru", "Ru", "Ru", "Ru", "Hf", "Hf", "Hf", "Hf"], "cartesian_positions_angstrom": [[7.103, 2.264, -15.25], [0.089, 6.255, -15.235], [2.385, 2.267, -15.243], [4.747, 6.291, -15.166], [4.758, 0.908, -14.349], [2.476, 4.96, -14.298], [0.101, 0.83, -14.26], [-2.331, 4.996, -14.215], [0.078, 3.592, -13.595], [2.403, 7.627, -13.481], [4.741, 3.501, -13.472], [-2.095, 7.708, -13.446], [7.31, 2.349, -12.47], [0.151, 5.979, -12.448], [2.151, 2.443, -12.446], [4.407, 6.351, -12.067], [4.676, 0.891, -11.466], [6.156, 5.409, -10.304], [4.641, 7.972, -10.336], [3.178, 5.443, -10.332], [7.725, 2.652, -10.342], [0.02, 5.437, -10.331], [1.611, 2.666, -10.33], [4.65, 2.584, -10.151], [3.189, 0.052, -10.155], [6.102, 0.058, -10.117], [-1.584, 4.505, -9.838], [0.008, 1.742, -9.832], [1.598, 4.505, -9.807], [-3.085, 7.17, -9.718], [4.674, 4.458, -9.711], [3.058, 7.207, -9.657], [6.275, 1.844, -9.481], [-0.017, 7.097, -9.475], [3.043, 1.823, -9.478], [-1.545, 4.479, -7.848], [0.003, 1.79, -7.851], [1.559, 4.484, -7.841], [-3.095, 7.184, -7.781], [4.654, 4.468, -7.78], [3.09, 7.182, -7.756], [6.227, 1.807, -7.648], [-0.006, 7.155, -7.643], [3.092, 1.799, -7.646], [-3.1, 5.376, -7.232], [0.005, 0.006, -7.212], [3.105, 5.375, -7.206], [-1.512, 2.711, -7.181], [0.0, 5.336, -7.177], [1.518, 2.709, -7.18], [4.658, 2.712, -7.123], [-1.576, 8.058, -7.12], [1.562, 8.065, -7.119], [0.0, 0.004, -5.291], [-1.538, 2.697, -5.276], [-3.102, 5.377, -5.3], [3.1, -0.003, -5.238], [1.538, 2.698, -5.276], [0.001, 5.363, -5.274], [6.214, -0.001, -5.238], [4.658, 2.695, -5.24], [3.103, 5.378, -5.289], [3.112, 7.17, -4.686], [6.22, 1.799, -4.681], [4.661, 4.492, -4.687], [-3.114, 7.166, -4.687], [0.0, 1.791, -4.68], [-1.556, 4.484, -4.683], [-0.002, 7.163, -4.68], [3.098, 1.798, -4.681], [1.555, 4.484, -4.679], [3.106, 7.173, -2.781], [6.212, 1.793, -2.781], [4.659, 4.483, -2.781], [-3.106, 7.173, -2.781], [0.0, 1.793, -2.781], [-1.553, 4.483, -2.781], [0.0, 7.173, -2.781], [3.106, 1.793, -2.781], [1.553, 4.483, -2.781], [0.0, 0.0, -2.193], [-1.553, 2.69, -2.193], [-3.106, 5.38, -2.193], [3.106, 0.0, -2.193], [1.553, 2.69, -2.193], [0.0, 5.38, -2.193], [6.212, 0.0, -2.193], [4.659, 2.69, -2.193], [3.106, 5.38, -2.193], [0.0, 0.0, -0.294], [-1.553, 2.69, -0.294], [-3.106, 5.38, -0.294], [3.106, 0.0, -0.294], [1.553, 2.69, -0.294], [0.0, 5.38, -0.294], [6.212, 0.0, -0.294], [4.659, 2.69, -0.294], [3.106, 5.38, -0.294], [3.106, 7.173, 0.294], [6.212, 1.793, 0.294], [4.659, 4.483, 0.294], [-3.106, 7.173, 0.294], [0.0, 1.793, 0.294], [-1.553, 4.483, 0.294], [0.0, 7.173, 0.294], [3.106, 1.793, 0.294], [1.553, 4.483, 0.294], [3.106, 7.173, 2.193], [6.212, 1.793, 2.193], [4.659, 4.483, 2.193], [-3.106, 7.173, 2.193], [0.0, 1.793, 2.193], [-1.553, 4.483, 2.193], [0.0, 7.173, 2.193], [3.106, 1.793, 2.193], [1.553, 4.483, 2.193], [0.0, 0.0, 2.781], [-1.553, 2.69, 2.781], [-3.106, 5.38, 2.781], [3.106, 0.0, 2.781], [1.553, 2.69, 2.781], [0.0, 5.38, 2.781], [6.212, 0.0, 2.781], [4.659, 2.69, 2.781], [3.106, 5.38, 2.781], [-0.0, 0.018, 4.691], [-1.551, 2.689, 4.69], [-3.092, 5.386, 4.677], [3.107, 0.001, 4.679], [1.549, 2.689, 4.687], [0.001, 5.371, 4.682], [6.21, 0.002, 4.672], [4.66, 2.676, 4.688], [3.093, 5.379, 4.672], [3.103, 7.176, 5.252], [6.226, 1.784, 5.281], [4.66, 4.488, 5.216], [-3.106, 7.184, 5.264], [-0.0, 1.813, 5.309], [-1.544, 4.476, 5.286], [0.003, 7.165, 5.255], [3.092, 1.79, 5.277], [1.546, 4.474, 5.29], [4.663, 4.493, 7.074], [3.102, 7.175, 7.134], [0.006, 7.155, 7.137], [-3.109, 7.194, 7.165], [3.085, 1.786, 7.189], [-1.547, 4.474, 7.2], [1.547, 4.467, 7.205], [6.233, 1.774, 7.2], [-0.002, 1.837, 7.248], [4.659, 2.72, 7.658], [6.191, 5.38, 7.687], [3.13, 5.376, 7.698], [9.293, 0.015, 7.736], [-1.521, 8.043, 7.746], [1.544, 8.02, 7.765], [0.001, 5.396, 7.809], [7.747, 2.705, 7.859], [1.567, 2.697, 7.868], [4.669, 2.756, 9.497], [6.16, 5.352, 9.545], [3.173, 5.376, 9.547], [9.205, 0.068, 9.609], [-1.435, 8.027, 9.637], [1.539, 7.977, 9.662], [0.005, 5.387, 9.7], [7.662, 2.718, 9.9], [1.623, 2.692, 9.914], [6.016, 1.673, 10.15], [3.345, 1.703, 10.217], [1.62, 4.661, 10.296], [4.645, 4.465, 10.339], [3.078, 7.1, 10.288], [-1.589, 4.652, 10.327], [-3.111, 7.187, 10.416], [-0.062, 1.75, 10.471], [0.106, 7.142, 11.064], [2.044, 2.786, 12.258], [7.138, 2.799, 12.282], [4.507, 6.778, 12.526], [4.596, 1.567, 12.691], [2.261, 5.467, 12.789], [-2.426, 5.445, 12.825], [-0.06, 1.364, 13.008], [2.315, 0.009, 13.655], [6.87, 0.055, 13.687], [4.589, 4.137, 13.692], [-0.063, 4.358, 13.767], [-0.06, 6.894, 14.648], [2.276, 2.797, 14.773], [6.916, 2.792, 14.786], [4.596, 6.829, 14.858], [-2.402, 5.502, 15.64], [-0.06, 1.466, 15.662], [2.272, 5.51, 15.64], [4.587, 1.44, 15.584], [-0.063, 4.174, 16.52], [2.277, 0.112, 16.518], [4.593, 4.145, 16.525], [6.914, 0.116, 16.524], [4.592, 6.848, 17.519], [6.911, 2.799, 17.49], [-0.057, 6.852, 17.462], [2.278, 2.808, 17.48], [-2.378, 5.499, 18.375], [-0.059, 1.472, 18.372], [2.25, 5.511, 18.39], [4.602, 1.446, 18.372], [6.924, 0.109, 19.347], [4.582, 4.151, 19.276], [2.287, 0.119, 19.317], [-0.046, 4.161, 19.335]]}}, {"contact_face": "(111)", "contact_strains_percent": [3.9, 3.9], "area_angstrom2": 58.5, "formula": "Al62Hf25N63Ru21", "electron_barrier_eV": 2.43, "hole_barrier_eV": 3.18, "interface_energy_J_per_m2": 2.39, "rough_electron_barrier_at_the_opposite_face_eV": 2.49, "k_mesh": [4, 4, 1], "largest_force_eV_per_angstrom": 0.115, "relaxation_settled": true, "thickest_mixed_layer_angstrom": 2.0, "contact_atoms": 46, "contact_atoms_over_3.6_angstrom_from_the_semiconductors": 29, "structure_from_the_learned_potential": {"lattice_angstrom": [[-1.553, 8.069, 0.0], [-6.212, -5.38, 0.0], [2.694, -0.329, 37.12]], "species": ["Ru", "Ru", "Ru", "Hf", "Hf", "Hf", "Ru", "Ru", "Ru", "Hf", "Hf", "Hf", "Hf", "N", "N", "N", "N", "N", "N", "N", "Al", "Al", "Al", "Al", "Al", "Al", "Al", "N", "N", "N", "N", "N", "N", "N", "Al", "Al", "Al", "Al", "Al", "Al", "Al", "N", "N", "N", "N", "N", "N", "N", "Al", "Al", "Al", "Al", "Al", "Al", "Al", "N", "N", "N", "N", "N", "N", "N", "Al", "Al", "Al", "Al", "Al", "Al", "Al", "N", "N", "N", "N", "N", "N", "N", "Al", "Al", "Al", "Al", "Al", "Al", "Al", "N", "N", "N", "N", "N", "N", "N", "Al", "Al", "Al", "Al", "Al", "Al", "Al", "N", "N", "N", "N", "N", "N", "N", "Al", "Al", "Al", "Al", "Al", "Al", "Al", "N", "N", "N", "N", "N", "N", "N", "Al", "Al", "Al", "Al", "Al", "Al", "Al", "N", "N", "N", "N", "N", "N", "N", "Al", "Al", "Al", "Al", "Al", "Hf", "Hf", "Hf", "Al", "Ru", "Ru", "Ru", "Hf", "Hf", "Hf", "Ru", "Ru", "Ru", "Hf", "Hf", "Hf", "Ru", "Ru", "Ru", "Hf", "Hf", "Hf", "Ru", "Ru", "Ru", "Hf", "Hf", "Hf", "Ru", "Ru", "Ru", "Hf", "Hf", "Hf"], "cartesian_positions_angstrom": [[-2.297, 5.016, -15.299], [-3.792, 0.495, -15.283], [-5.35, -4.018, -15.195], [-5.888, -1.293, -14.442], [-4.321, 3.162, -14.383], [-1.162, -0.33, -14.303], [-3.327, -2.146, -13.577], [-6.381, 1.259, -13.555], [-1.776, 2.451, -13.526], [-2.63, 5.115, -12.522], [-3.751, 0.416, -12.518], [-6.352, 3.252, -12.007], [-6.226, -1.816, -11.614], [-4.777, 2.714, -10.4], [-3.135, 0.067, -10.396], [-3.075, 5.375, -10.359], [-7.663, 2.694, -10.303], [-4.761, -2.721, -10.301], [-6.195, -0.151, -10.229], [-1.473, 2.749, -10.213], [-1.536, -0.858, -9.833], [-3.116, 1.875, -9.778], [-4.665, 4.504, -9.75], [-6.197, 1.674, -9.642], [-4.563, -0.891, -9.595], [-1.608, 4.512, -9.53], [-6.243, -3.671, -9.518], [-1.553, -0.884, -7.881], [-3.114, 1.814, -7.856], [-4.662, 4.491, -7.844], [-6.204, 1.758, -7.776], [-4.63, -0.908, -7.752], [-1.569, 4.498, -7.7], [-6.218, -3.605, -7.693], [-4.658, 2.696, -7.197], [-3.079, 0.024, -7.194], [-3.136, 5.411, -7.174], [-1.557, 8.03, -7.16], [-4.646, -2.704, -7.145], [-1.578, 2.686, -7.144], [-6.196, -0.015, -7.129], [-4.653, -2.694, -5.272], [-6.204, -0.006, -5.262], [-3.096, 0.008, -5.303], [-4.658, 2.692, -5.303], [-0.002, -0.016, -5.281], [-1.563, 2.687, -5.271], [-3.119, 5.39, -5.29], [-6.215, -3.592, -4.675], [-1.56, 4.486, -4.673], [-4.648, -0.898, -4.67], [-6.208, 1.792, -4.67], [-1.556, -0.895, -4.665], [-3.111, 1.794, -4.669], [-4.658, 4.48, -4.667], [-6.212, -3.586, -2.781], [-1.553, 4.483, -2.781], [-4.659, -0.897, -2.781], [-6.212, 1.793, -2.781], [-1.553, -0.897, -2.781], [-3.106, 1.793, -2.781], [-4.659, 4.483, -2.781], [-4.659, -2.69, -2.193], [-6.212, 0.0, -2.193], [-3.106, 0.0, -2.193], [-4.659, 2.69, -2.193], [0.0, 0.0, -2.193], [-1.553, 2.69, -2.193], [-3.106, 5.38, -2.193], [-4.659, -2.69, -0.294], [-6.212, 0.0, -0.294], [-3.106, 0.0, -0.294], [-4.659, 2.69, -0.294], [0.0, 0.0, -0.294], [-1.553, 2.69, -0.294], [-3.106, 5.38, -0.294], [-6.212, -3.586, 0.294], [-1.553, 4.483, 0.294], [-4.659, -0.897, 0.294], [-6.212, 1.793, 0.294], [-1.553, -0.897, 0.294], [-3.106, 1.793, 0.294], [-4.659, 4.483, 0.294], [-6.212, -3.586, 2.193], [-1.553, 4.483, 2.193], [-4.659, -0.897, 2.193], [-6.212, 1.793, 2.193], [-1.553, -0.897, 2.193], [-3.106, 1.793, 2.193], [-4.659, 4.483, 2.193], [-4.659, -2.69, 2.781], [-6.212, 0.0, 2.781], [-3.106, 0.0, 2.781], [-4.659, 2.69, 2.781], [0.0, 0.0, 2.781], [-1.553, 2.69, 2.781], [-3.106, 5.38, 2.781], [-4.668, -2.692, 4.698], [-6.216, 0.002, 4.683], [-3.105, 0.01, 4.69], [-4.658, 2.682, 4.688], [0.006, 0.007, 4.679], [-1.554, 2.687, 4.695], [-3.1, 5.374, 4.701], [-6.225, -3.593, 5.281], [-1.537, 4.472, 5.273], [-4.662, -0.888, 5.247], [-6.216, 1.794, 5.262], [-1.544, -0.885, 5.24], [-3.105, 1.803, 5.282], [-4.664, 4.473, 5.248], [-1.532, -0.881, 7.131], [-4.659, -0.879, 7.146], [-4.67, 4.468, 7.157], [-6.221, 1.794, 7.168], [-1.522, 4.467, 7.21], [-6.238, -3.597, 7.221], [-3.107, 1.814, 7.226], [-3.105, 5.39, 7.634], [-4.666, -2.674, 7.68], [-3.089, -0.014, 7.702], [-4.695, 2.682, 7.763], [-6.185, 0.027, 7.767], [-7.756, 2.667, 7.793], [-1.557, 2.691, 7.82], [-3.068, 5.441, 9.494], [-4.703, -2.633, 9.56], [-3.078, -0.06, 9.584], [-4.737, 2.625, 9.697], [-6.159, 0.044, 9.7], [-7.756, 2.662, 9.729], [-1.587, 2.713, 9.918], [-1.562, 4.683, 10.227], [-4.636, -0.877, 10.283], [-3.248, 1.639, 10.286], [-1.542, -0.923, 10.304], [-6.099, -3.632, 10.32], [-4.637, 4.527, 10.448], [-6.261, 1.742, 11.012], [-1.649, 2.813, 12.21], [-3.188, -1.562, 12.444], [-2.256, 5.497, 12.706], [-5.247, -3.335, 12.797], [-3.656, 1.039, 12.804], [-1.02, 0.094, 13.565], [-5.764, -0.645, 13.58], [-4.334, 3.706, 13.617], [-6.316, 1.939, 14.494], [-1.639, 2.863, 14.702], [-3.188, -1.632, 14.761], [-5.27, -3.419, 15.472], [-2.161, 5.544, 15.448], [-3.7, 1.051, 15.477], [-4.246, 3.734, 16.393], [-5.783, -0.714, 16.379], [-1.104, 0.159, 16.381], [-1.643, 2.86, 17.328], [-3.189, -1.634, 17.346], [-6.298, 1.957, 17.28], [-5.271, -3.423, 18.225], [-2.152, 5.544, 18.212], [-3.706, 1.063, 18.218], [-4.234, 3.748, 19.165], [-5.788, -0.728, 19.14], [-1.105, 0.168, 19.139], [-1.641, 2.851, 20.054], [-3.195, -1.632, 20.041], [-6.291, 1.971, 20.06], [-5.254, -3.418, 21.011], [-2.139, 5.549, 20.977], [-3.72, 1.078, 20.956]]}, "structure_relaxed_in_r2scan": {"lattice_angstrom": [[-1.553, 8.069, 0.0], [-6.212, -5.38, 0.0], [2.97, 0.302, 37.101]], "species": ["Ru", "Ru", "Ru", "Hf", "Hf", "Hf", "Ru", "Ru", "Ru", "Hf", "Hf", "Hf", "Hf", "N", "N", "N", "N", "N", "N", "N", "Al", "Al", "Al", "Al", "Al", "Al", "Al", "N", "N", "N", "N", "N", "N", "N", "Al", "Al", "Al", "Al", "Al", "Al", "Al", "N", "N", "N", "N", "N", "N", "N", "Al", "Al", "Al", "Al", "Al", "Al", "Al", "N", "N", "N", "N", "N", "N", "N", "Al", "Al", "Al", "Al", "Al", "Al", "Al", "N", "N", "N", "N", "N", "N", "N", "Al", "Al", "Al", "Al", "Al", "Al", "Al", "N", "N", "N", "N", "N", "N", "N", "Al", "Al", "Al", "Al", "Al", "Al", "Al", "N", "N", "N", "N", "N", "N", "N", "Al", "Al", "Al", "Al", "Al", "Al", "Al", "N", "N", "N", "N", "N", "N", "N", "Al", "Al", "Al", "Al", "Al", "Al", "Al", "N", "N", "N", "N", "N", "N", "N", "Al", "Al", "Al", "Al", "Al", "Hf", "Hf", "Hf", "Al", "Ru", "Ru", "Ru", "Hf", "Hf", "Hf", "Ru", "Ru", "Ru", "Hf", "Hf", "Hf", "Ru", "Ru", "Ru", "Hf", "Hf", "Hf", "Ru", "Ru", "Ru", "Hf", "Hf", "Hf", "Ru", "Ru", "Ru", "Hf", "Hf", "Hf"], "cartesian_positions_angstrom": [[-2.572, 4.436, -15.258], [-4.064, 0.006, -15.257], [-5.607, -4.553, -15.258], [-6.16, -1.842, -14.377], [-4.61, 2.642, -14.278], [-1.481, -0.905, -14.455], [-3.59, -2.628, -13.558], [-6.751, 0.797, -13.547], [-1.929, 1.702, -13.554], [-2.843, 4.766, -12.476], [-3.73, 0.063, -12.485], [-7.289, 3.199, -12.47], [-6.209, -1.798, -11.49], [-4.662, 2.692, -10.219], [-3.14, 0.015, -10.354], [-3.105, 5.341, -10.354], [-7.727, 2.708, -10.352], [-4.762, -2.651, -10.191], [-6.194, -0.112, -10.181], [-1.466, 2.764, -10.195], [-1.55, -0.895, -9.846], [-3.098, 1.842, -9.77], [-4.704, 4.467, -9.758], [-6.174, 1.759, -9.755], [-4.575, -0.858, -9.515], [-1.627, 4.54, -9.516], [-6.223, -3.681, -9.518], [-1.552, -0.894, -7.857], [-3.08, 1.789, -7.807], [-4.667, 4.507, -7.8], [-6.225, 1.773, -7.799], [-4.636, -0.89, -7.676], [-1.572, 4.498, -7.677], [-6.218, -3.609, -7.68], [-4.657, 2.69, -7.259], [-3.064, 0.02, -7.172], [-3.143, 5.408, -7.171], [-1.555, 8.023, -7.171], [-4.647, -2.702, -7.145], [-1.571, 2.685, -7.146], [-6.208, 0.016, -7.145], [-4.658, -2.696, -5.256], [-6.207, 0.003, -5.255], [-3.091, 0.007, -5.271], [-4.658, 2.69, -5.313], [-0.001, -0.015, -5.271], [-1.559, 2.692, -5.255], [-3.119, 5.389, -5.271], [-6.216, -3.593, -4.683], [-1.557, 4.49, -4.684], [-4.65, -0.896, -4.684], [-6.202, 1.798, -4.684], [-1.553, -0.896, -4.67], [-3.114, 1.799, -4.684], [-4.66, 4.473, -4.684], [-6.212, -3.586, -2.781], [-1.553, 4.483, -2.781], [-4.659, -0.897, -2.781], [-6.212, 1.793, -2.781], [-1.553, -0.897, -2.781], [-3.106, 1.793, -2.781], [-4.659, 4.483, -2.781], [-4.659, -2.69, -2.193], [-6.212, 0.0, -2.193], [-3.106, 0.0, -2.193], [-4.659, 2.69, -2.193], [0.0, 0.0, -2.193], [-1.553, 2.69, -2.193], [-3.106, 5.38, -2.193], [-4.659, -2.69, -0.294], [-6.212, 0.0, -0.294], [-3.106, 0.0, -0.294], [-4.659, 2.69, -0.294], [0.0, 0.0, -0.294], [-1.553, 2.69, -0.294], [-3.106, 5.38, -0.294], [-6.212, -3.586, 0.294], [-1.553, 4.483, 0.294], [-4.659, -0.897, 0.294], [-6.212, 1.793, 0.294], [-1.553, -0.897, 0.294], [-3.106, 1.793, 0.294], [-4.659, 4.483, 0.294], [-6.212, -3.586, 2.193], [-1.553, 4.483, 2.193], [-4.659, -0.897, 2.193], [-6.212, 1.793, 2.193], [-1.553, -0.897, 2.193], [-3.106, 1.793, 2.193], [-4.659, 4.483, 2.193], [-4.659, -2.69, 2.781], [-6.212, 0.0, 2.781], [-3.106, 0.0, 2.781], [-4.659, 2.69, 2.781], [0.0, 0.0, 2.781], [-1.553, 2.69, 2.781], [-3.106, 5.38, 2.781], [-4.668, -2.691, 4.686], [-6.216, 0.002, 4.677], [-3.104, 0.009, 4.681], [-4.656, 2.68, 4.679], [0.006, 0.01, 4.671], [-1.556, 2.687, 4.685], [-3.1, 5.375, 4.69], [-6.226, -3.588, 5.29], [-1.54, 4.47, 5.28], [-4.66, -0.888, 5.257], [-6.217, 1.796, 5.268], [-1.543, -0.884, 5.249], [-3.103, 1.8, 5.295], [-4.665, 4.472, 5.251], [-1.531, -0.878, 7.129], [-4.659, -0.882, 7.146], [-4.67, 4.464, 7.14], [-6.223, 1.798, 7.16], [-1.528, 4.467, 7.196], [-6.24, -3.588, 7.207], [-3.102, 1.804, 7.221], [-3.111, 5.391, 7.647], [-4.664, -2.681, 7.703], [-3.09, -0.022, 7.74], [-4.689, 2.679, 7.78], [-6.19, 0.026, 7.774], [-7.755, 2.682, 7.811], [-1.56, 2.694, 7.859], [-3.082, 5.452, 9.485], [-4.682, -2.652, 9.565], [-3.083, -0.082, 9.616], [-4.712, 2.623, 9.683], [-6.173, 0.046, 9.684], [-7.756, 2.708, 9.725], [-1.593, 2.733, 9.899], [-1.575, 4.703, 10.234], [-4.675, -0.9, 10.296], [-3.24, 1.624, 10.341], [-1.512, -0.914, 10.324], [-6.109, -3.592, 10.369], [-4.613, 4.508, 10.472], [-6.268, 1.748, 10.982], [-1.68, 2.903, 12.228], [-3.197, -1.441, 12.459], [-2.282, 5.595, 12.671], [-5.287, -3.203, 12.807], [-3.679, 1.188, 12.832], [-1.018, 0.21, 13.577], [-5.78, -0.522, 13.559], [-4.384, 3.808, 13.624], [-6.34, 2.052, 14.554], [-1.662, 2.974, 14.724], [-3.212, -1.524, 14.771], [-5.302, -3.296, 15.496], [-2.17, 5.64, 15.464], [-3.708, 1.169, 15.512], [-4.25, 3.855, 16.408], [-5.801, -0.616, 16.393], [-1.13, 0.275, 16.394], [-1.64, 2.965, 17.353], [-3.195, -1.525, 17.358], [-6.316, 2.065, 17.265], [-5.273, -3.321, 18.22], [-2.165, 5.652, 18.211], [-3.712, 1.165, 18.223], [-4.238, 3.843, 19.131], [-5.776, -0.607, 19.13], [-1.11, 0.264, 19.138], [-1.633, 2.957, 20.067], [-3.182, -1.532, 20.048], [-6.289, 2.058, 19.998], [-5.275, -3.294, 20.949], [-2.148, 5.624, 20.951], [-3.684, 1.165, 20.962]]}}, {"contact_face": "(110)", "contact_strains_percent": [5.1, -5.8], "area_angstrom2": 58.5, "formula": "Al63Hf24N63Ru23", "electron_barrier_eV": 2.9, "hole_barrier_eV": 2.71, "interface_energy_J_per_m2": 2.46, "rough_electron_barrier_at_the_opposite_face_eV": 2.34, "k_mesh": [6, 4, 1], "largest_force_eV_per_angstrom": 0.095, "relaxation_settled": true, "thickest_mixed_layer_angstrom": 0.0, "contact_atoms": 47, "contact_atoms_over_3.6_angstrom_from_the_semiconductors": 32, "structure_from_the_learned_potential": {"lattice_angstrom": [[0.0, 5.38, 0.0], [-10.871, -2.69, 0.0], [-1.291, 0.557, 36.728]], "species": ["Hf", "Ru", "Ru", "Hf", "Hf", "Ru", "Ru", "Hf", "Ru", "Ru", "Ru", "Hf", "Hf", "Hf", "Hf", "N", "N", "N", "N", "N", "N", "N", "Al", "Al", "Al", "Al", "Al", "Al", "Al", "N", "N", "N", "N", "N", "N", "N", "Al", "Al", "Al", "Al", "Al", "Al", "Al", "N", "N", "N", "N", "N", "N", "N", "Al", "Al", "Al", "Al", "Al", "Al", "Al", "N", "N", "N", "N", "N", "N", "N", "Al", "Al", "Al", "Al", "Al", "Al", "Al", "N", "N", "N", "N", "N", "N", "N", "Al", "Al", "Al", "Al", "Al", "Al", "Al", "N", "N", "N", "N", "N", "N", "N", "Al", "Al", "Al", "Al", "Al", "Al", "Al", "N", "N", "N", "N", "N", "N", "N", "Al", "Al", "Al", "Al", "Al", "Al", "Al", "N", "N", "N", "N", "N", "N", "N", "Al", "Al", "Al", "Al", "Al", "Al", "Al", "N", "N", "N", "N", "N", "N", "N", "Al", "Al", "Al", "Al", "Al", "Al", "Al", "Ru", "Ru", "Ru", "Hf", "Hf", "Hf", "Hf", "Ru", "Ru", "Hf", "Hf", "Ru", "Hf", "Hf", "Ru", "Ru", "Ru", "Ru", "Ru", "Ru", "Hf", "Hf", "Hf", "Hf", "Ru", "Ru", "Ru", "Ru", "Hf", "Hf", "Hf", "Hf"], "cartesian_positions_angstrom": [[-6.383, 1.212, -14.589], [-9.112, 1.776, -14.598], [-6.319, -1.459, -14.587], [-0.908, -0.226, -14.552], [-9.073, -0.877, -14.552], [-3.636, 0.565, -14.541], [-0.928, 2.474, -14.544], [-3.597, 3.253, -14.461], [-10.525, -2.004, -12.47], [-4.917, 2.376, -12.382], [-7.883, 0.058, -12.309], [-7.702, 2.766, -12.273], [-5.092, -0.291, -12.23], [-2.216, 1.34, -12.162], [-10.566, 0.748, -12.117], [-3.147, 0.058, -10.418], [-1.569, 2.634, -10.413], [-10.867, 2.581, -10.351], [-9.326, 0.051, -10.34], [-6.172, -0.019, -10.3], [-4.653, 2.729, -10.228], [-7.755, 2.698, -10.164], [-1.613, 4.449, -9.769], [-10.866, -0.982, -9.736], [-6.186, 1.796, -9.67], [-7.754, -0.878, -9.669], [-9.289, 1.808, -9.614], [-3.162, 1.818, -9.602], [-4.63, -0.909, -9.567], [-1.572, 4.472, -7.861], [-10.871, -0.913, -7.846], [-7.767, -0.878, -7.785], [-6.2, 1.79, -7.772], [-3.101, 1.79, -7.759], [-9.328, 1.789, -7.759], [-4.647, -0.891, -7.731], [-1.538, 2.691, -7.188], [-0.017, 5.371, -7.188], [-7.761, 2.696, -7.175], [-9.326, -0.009, -7.17], [-6.22, 0.011, -7.147], [-3.088, -0.006, -7.146], [-4.665, 2.682, -7.134], [-9.325, -0.006, -5.287], [-6.214, -0.001, -5.27], [-7.766, 2.69, -5.286], [-3.097, -0.002, -5.274], [-4.656, 2.687, -5.264], [-0.01, -0.0, -5.3], [-1.546, 2.692, -5.301], [-0.002, 1.79, -4.673], [-7.769, -0.899, -4.67], [-9.321, 1.793, -4.681], [-4.659, -0.896, -4.666], [-6.217, 1.794, -4.666], [-1.549, 4.48, -4.667], [-3.099, 1.794, -4.67], [0.0, 1.793, -2.781], [-7.765, -0.897, -2.781], [-9.318, 1.793, -2.781], [-4.659, -0.897, -2.781], [-6.212, 1.793, -2.781], [-1.553, 4.483, -2.781], [-3.106, 1.793, -2.781], [-9.318, 0.0, -2.193], [-6.212, 0.0, -2.193], [-7.765, 2.69, -2.193], [-3.106, 0.0, -2.193], [-4.659, 2.69, -2.193], [0.0, 0.0, -2.193], [-1.553, 2.69, -2.193], [-9.318, 0.0, -0.294], [-6.212, 0.0, -0.294], [-7.765, 2.69, -0.294], [-3.106, 0.0, -0.294], [-4.659, 2.69, -0.294], [0.0, 0.0, -0.294], [-1.553, 2.69, -0.294], [0.0, 1.793, 0.294], [-7.765, -0.897, 0.294], [-9.318, 1.793, 0.294], [-4.659, -0.897, 0.294], [-6.212, 1.793, 0.294], [-1.553, 4.483, 0.294], [-3.106, 1.793, 0.294], [0.0, 1.793, 2.193], [-7.765, -0.897, 2.193], [-9.318, 1.793, 2.193], [-4.659, -0.897, 2.193], [-6.212, 1.793, 2.193], [-1.553, 4.483, 2.193], [-3.106, 1.793, 2.193], [-9.318, 0.0, 2.781], [-6.212, 0.0, 2.781], [-7.765, 2.69, 2.781], [-3.106, 0.0, 2.781], [-4.659, 2.69, 2.781], [0.0, 0.0, 2.781], [-1.553, 2.69, 2.781], [-9.311, -0.005, 4.685], [-6.217, 0.005, 4.704], [-7.763, 2.69, 4.686], [-3.112, 0.005, 4.674], [-4.666, 2.7, 4.688], [0.011, -0.007, 4.692], [-1.552, 2.684, 4.683], [0.009, 1.792, 5.256], [-7.768, -0.907, 5.283], [-9.299, 1.781, 5.271], [-4.658, -0.886, 5.275], [-6.215, 1.804, 5.282], [-1.561, 4.485, 5.235], [-3.118, 1.796, 5.251], [-1.569, 4.484, 7.126], [-3.126, 1.808, 7.152], [-10.865, -0.907, 7.17], [-4.642, -0.861, 7.195], [-9.29, 1.763, 7.189], [-6.208, 1.818, 7.201], [-7.776, -0.92, 7.206], [-10.87, 2.65, 7.666], [-1.567, 2.693, 7.675], [-6.23, 0.011, 7.739], [-4.653, 2.728, 7.759], [-3.073, 0.038, 7.754], [-9.318, -0.023, 7.792], [-7.762, 2.676, 7.827], [-0.025, 5.278, 9.546], [-1.571, 2.665, 9.563], [-6.249, 0.026, 9.624], [-4.643, 2.816, 9.697], [-3.013, 0.091, 9.708], [-9.375, -0.071, 9.76], [-7.766, 2.638, 9.799], [-0.101, 1.648, 10.093], [-4.632, -0.698, 10.187], [-1.511, 4.377, 10.274], [-6.11, 1.784, 10.298], [-9.405, 1.77, 10.323], [-3.115, 1.921, 10.363], [-7.747, -0.906, 10.442], [-2.195, 3.033, 12.806], [-4.987, 0.937, 12.829], [-10.363, 2.484, 12.821], [-7.658, 1.78, 12.8], [-10.242, -0.196, 12.787], [-2.278, 0.339, 12.802], [-4.974, 3.614, 12.834], [-7.621, -0.928, 13.027], [-3.559, -0.653, 15.145], [-0.853, 4.082, 15.115], [-3.554, 2.042, 15.124], [-0.872, 1.396, 15.155], [-9.038, -1.967, 15.131], [-6.275, 0.048, 15.139], [-9.028, 0.743, 15.163], [-6.271, 2.72, 15.178], [-2.218, 3.064, 17.501], [-10.374, 2.4, 17.491], [-4.92, 1.049, 17.504], [-7.653, -0.956, 17.486], [-2.209, 0.375, 17.501], [-10.377, -0.288, 17.485], [-4.927, 3.737, 17.499], [-7.649, 1.734, 17.489], [-0.865, 1.362, 19.812], [-9.002, 0.721, 19.797], [-3.574, -0.626, 19.828], [-6.288, 2.762, 19.823], [-0.845, 4.056, 19.831], [-9.014, -1.965, 19.816], [-3.579, 2.07, 19.852], [-6.287, 0.059, 19.839]]}, "structure_relaxed_in_r2scan": {"lattice_angstrom": [[0.0, 5.38, 0.0], [-10.871, -2.69, 0.0], [-0.87, 0.467, 36.691]], "species": ["Hf", "Ru", "Ru", "Hf", "Hf", "Ru", "Ru", "Hf", "Ru", "Ru", "Ru", "Hf", "Hf", "Hf", "Hf", "N", "N", "N", "N", "N", "N", "N", "Al", "Al", "Al", "Al", "Al", "Al", "Al", "N", "N", "N", "N", "N", "N", "N", "Al", "Al", "Al", "Al", "Al", "Al", "Al", "N", "N", "N", "N", "N", "N", "N", "Al", "Al", "Al", "Al", "Al", "Al", "Al", "N", "N", "N", "N", "N", "N", "N", "Al", "Al", "Al", "Al", "Al", "Al", "Al", "N", "N", "N", "N", "N", "N", "N", "Al", "Al", "Al", "Al", "Al", "Al", "Al", "N", "N", "N", "N", "N", "N", "N", "Al", "Al", "Al", "Al", "Al", "Al", "Al", "N", "N", "N", "N", "N", "N", "N", "Al", "Al", "Al", "Al", "Al", "Al", "Al", "N", "N", "N", "N", "N", "N", "N", "Al", "Al", "Al", "Al", "Al", "Al", "Al", "N", "N", "N", "N", "N", "N", "N", "Al", "Al", "Al", "Al", "Al", "Al", "Al", "Ru", "Ru", "Ru", "Hf", "Hf", "Hf", "Hf", "Ru", "Ru", "Hf", "Hf", "Ru", "Hf", "Hf", "Ru", "Ru", "Ru", "Ru", "Ru", "Ru", "Hf", "Hf", "Hf", "Hf", "Ru", "Ru", "Ru", "Ru", "Hf", "Hf", "Hf", "Hf"], "cartesian_positions_angstrom": [[-6.72, 1.207, -14.677], [-9.419, 1.796, -14.686], [-6.709, -1.488, -14.66], [-1.275, -0.275, -14.555], [-9.459, -0.896, -14.591], [-3.972, 0.535, -14.582], [-1.274, 2.451, -14.578], [-3.914, 3.258, -14.4], [-10.846, -2.052, -12.475], [-5.222, 2.389, -12.388], [-8.345, -0.01, -12.448], [-7.94, 2.704, -12.256], [-5.731, -0.248, -12.21], [-2.555, 1.217, -12.16], [-10.933, 0.704, -12.076], [-3.092, 0.11, -10.292], [-1.586, 2.68, -10.369], [-10.885, 2.58, -10.297], [-9.365, 0.011, -10.343], [-6.134, -0.011, -10.132], [-4.65, 2.724, -10.216], [-7.8, 2.667, -10.158], [-1.612, 4.486, -9.708], [-10.893, -0.994, -9.733], [-6.187, 1.811, -9.656], [-7.765, -0.877, -9.72], [-9.334, 1.763, -9.628], [-3.141, 1.86, -9.559], [-4.584, -0.887, -9.6], [-1.572, 4.475, -7.792], [-10.886, -0.909, -7.816], [-7.783, -0.886, -7.785], [-6.212, 1.808, -7.741], [-3.107, 1.805, -7.706], [-9.344, 1.777, -7.746], [-4.638, -0.893, -7.718], [-1.542, 2.695, -7.168], [-0.019, 5.374, -7.185], [-7.776, 2.696, -7.191], [-9.329, -0.016, -7.181], [-6.223, 0.007, -7.189], [-3.098, 0.001, -7.141], [-4.674, 2.697, -7.133], [-9.332, -0.006, -5.28], [-6.222, -0.003, -5.276], [-7.776, 2.692, -5.28], [-3.103, 0.001, -5.254], [-4.666, 2.69, -5.248], [-0.011, 0.001, -5.283], [-1.547, 2.694, -5.273], [-0.002, 1.79, -4.676], [-7.772, -0.898, -4.684], [-9.323, 1.792, -4.689], [-4.667, -0.892, -4.677], [-6.224, 1.791, -4.683], [-1.553, 4.484, -4.672], [-3.106, 1.798, -4.676], [0.0, 1.793, -2.781], [-7.765, -0.897, -2.781], [-9.318, 1.793, -2.781], [-4.659, -0.897, -2.781], [-6.212, 1.793, -2.781], [-1.553, 4.483, -2.781], [-3.106, 1.793, -2.781], [-9.318, 0.0, -2.193], [-6.212, 0.0, -2.193], [-7.765, 2.69, -2.193], [-3.106, 0.0, -2.193], [-4.659, 2.69, -2.193], [0.0, 0.0, -2.193], [-1.553, 2.69, -2.193], [-9.318, 0.0, -0.294], [-6.212, 0.0, -0.294], [-7.765, 2.69, -0.294], [-3.106, 0.0, -0.294], [-4.659, 2.69, -0.294], [0.0, 0.0, -0.294], [-1.553, 2.69, -0.294], [0.0, 1.793, 0.294], [-7.765, -0.897, 0.294], [-9.318, 1.793, 0.294], [-4.659, -0.897, 0.294], [-6.212, 1.793, 0.294], [-1.553, 4.483, 0.294], [-3.106, 1.793, 0.294], [0.0, 1.793, 2.193], [-7.765, -0.897, 2.193], [-9.318, 1.793, 2.193], [-4.659, -0.897, 2.193], [-6.212, 1.793, 2.193], [-1.553, 4.483, 2.193], [-3.106, 1.793, 2.193], [-9.318, 0.0, 2.781], [-6.212, 0.0, 2.781], [-7.765, 2.69, 2.781], [-3.106, 0.0, 2.781], [-4.659, 2.69, 2.781], [0.0, 0.0, 2.781], [-1.553, 2.69, 2.781], [-9.312, -0.008, 4.675], [-6.215, 0.004, 4.696], [-7.763, 2.689, 4.68], [-3.113, 0.004, 4.665], [-4.667, 2.697, 4.677], [0.013, -0.011, 4.68], [-1.551, 2.683, 4.675], [0.011, 1.788, 5.261], [-7.768, -0.907, 5.293], [-9.299, 1.776, 5.28], [-4.658, -0.891, 5.282], [-6.214, 1.802, 5.292], [-1.56, 4.486, 5.24], [-3.12, 1.795, 5.256], [-1.567, 4.485, 7.117], [-3.133, 1.806, 7.142], [-10.862, -0.912, 7.156], [-4.645, -0.868, 7.184], [-9.294, 1.757, 7.185], [-6.204, 1.814, 7.199], [-7.777, -0.925, 7.202], [-10.87, 2.649, 7.691], [-1.568, 2.688, 7.676], [-6.227, 0.004, 7.759], [-4.652, 2.728, 7.79], [-3.079, 0.035, 7.765], [-9.319, -0.03, 7.818], [-7.764, 2.667, 7.845], [-0.028, 5.286, 9.555], [-1.571, 2.664, 9.531], [-6.241, 0.02, 9.621], [-4.636, 2.813, 9.721], [-3.025, 0.09, 9.687], [-9.374, -0.076, 9.763], [-7.768, 2.627, 9.784], [-0.115, 1.662, 10.104], [-4.63, -0.694, 10.244], [-1.528, 4.372, 10.244], [-6.114, 1.777, 10.305], [-9.405, 1.768, 10.351], [-3.089, 1.914, 10.373], [-7.736, -0.921, 10.454], [-2.107, 2.955, 12.811], [-4.956, 0.825, 12.834], [-10.283, 2.392, 12.87], [-7.591, 1.698, 12.819], [-10.148, -0.272, 12.786], [-2.222, 0.254, 12.8], [-4.895, 3.507, 12.823], [-7.545, -1.023, 13.029], [-3.493, -0.748, 15.132], [-0.787, 3.995, 15.101], [-3.488, 1.941, 15.123], [-0.796, 1.305, 15.136], [-8.958, -2.053, 15.145], [-6.191, -0.052, 15.139], [-8.944, 0.651, 15.185], [-6.199, 2.62, 15.186], [-2.149, 2.972, 17.46], [-10.309, 2.308, 17.458], [-4.842, 0.948, 17.48], [-7.568, -1.055, 17.467], [-2.143, 0.284, 17.476], [-10.309, -0.378, 17.453], [-4.849, 3.636, 17.483], [-7.566, 1.629, 17.47], [-0.806, 1.27, 19.744], [-8.934, 0.624, 19.729], [-3.5, -0.731, 19.781], [-6.217, 2.646, 19.771], [-0.79, 3.96, 19.788], [-8.95, -2.054, 19.755], [-3.512, 1.969, 19.846], [-6.188, -0.061, 19.818]]}}], "notes_on_the_results": {"notes": ["in 2 of its 3 cells the two crystals have mixed, so the interface isn't abrupt: the barrier there is that of the mixed layer found, and not of the contact's own crystal and face, and the interface energy includes the heat of that reaction, as far as this thin cell and short search let it go", "the search could add or remove atoms at the chemical potentials given, as if from a reservoir, and the interface energy includes what that gained; had the two crystals been their only source, with pure elements left over, the same cells would give 2.95 J/m², or less if those elements reacted in turn"]}, "run_times": ["structure search with the learned potential PET-MAD, 3 runs (171 to 214 atoms): 653 to 1,198 s each on 16 vCPUs (AMD EPYC, Intel Xeon).", "r²SCAN relaxation in our DFT code, 3 runs (171 to 214 atoms): 585 to 1,520 s each on 16 vCPUs (Intel Xeon).", "r²SCAN single point in our DFT code (214 atoms): 2,286 s on 16 vCPUs (Intel Xeon).", "r²SCAN single point in our DFT code, 2 runs (171 to 173 atoms): 309 to 731 s each on 16 vCPUs (Intel Xeon)."]}